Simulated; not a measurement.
{"series": "Decomposition of Ru(PhEt)(L) in the gas", "what_changes": "the ligand L", "about": "These values are gathered from the members' own records, and the series may have further members that aren't given here. A pair of members is compared in the methods that have both. The methods disagree on it if two put it in opposite orders, each by more than any stated margin, and it's otherwise too close to tell if one is within that margin. Signs are counted likewise. A percentage is null where the mean size is within the margin. Agreement between methods doesn't show that they're right.", "quantities": [{"quantity": "log10 of the forward rate per second of the first step of decomposition, or of a ceiling on it, at 300 °C", "methods_and_checks": ["Single points in Gaussian bases in the DFT code, on PBE0-D3(BJ) structures, for the single steps that a search with the learned potential OrbMol-v2 found likeliest. Saddles have transition-state theory's rates, and bonds that break without one a ceiling, from rejoining at every collision. The rates are for 10 Pa of the vapour in 100 Pa of N2, and are forward ones alone, so less is lost where the products rejoin. Surfaces, chains and routes of several steps aren't counted, and can be far faster. Against 5 measured rates of silanes' and aluminium alkyls' eliminations at high pressure, the rates were off by a mean factor of 18.1 in ωB97M-V, 19.8 in PBE0-D3(BJ) and 86.0 in r²SCAN-D4. As free-energy barriers, in ωB97M-V, 8 differences between them of over 0.2 eV (0.68 on average) were 29% off, and 100% had the right sign. So ωB97M-V missed our pass mark (tenfold, with differences under 50% off and 85% right in sign). No transition metal's rate was checked, nor the slowing at low pressure."], "members": [{"member": "Ru(CH2CHCHCH2)(PhEt)", "note": "In ωB97M-V at 300 °C the fastest is Ru(CH2CHCHCH2)(PhEt) → Ru(CH2CHCHCH2) + PhEt, which has only a ceiling. It's for single molecules, with no oligomer counted. Its own record has doubts.", "ωB97M-V": -7.5, "PBE0-D3(BJ)": -7.5, "r²SCAN-D4": -8.4, "ωB97M(2)": -12.8, "CCSD(T)": -10.8}, {"member": "Ru(PhEt)(chd)", "note": "In ωB97M-V at 300 °C the fastest is Ru(PhEt)(chd) → Ru(chd) + PhEt, which has only a ceiling. It's for single molecules, with no oligomer counted. Its own record has doubts.", "ωB97M-V": -7.7, "PBE0-D3(BJ)": -7.5, "r²SCAN-D4": -8.2, "ωB97M(2)": -12.7, "CCSD(T)": -10.7}], "agreement": {"margin": 0.5, "all methods": {"on_each_member's_sign": {"agree": 2, "disagree": 0}, "on_each_pair's_order": {"agree": 0, "disagree": 0, "too_close_to_tell": 1}}, "PBE0-D3(BJ) against ωB97M-V": {"on_each_member's_sign": {"agree": 2, "disagree": 0}, "on_each_pair's_order": {"agree": 0, "disagree": 0, "too_close_to_tell": 1}, "mean_difference": 0.1, "mean_absolute_difference_as_percent_of_the_mean_size": 1.3, "mean_absolute_difference_in_changes_between_members_as_percent_of_their_mean_size": null}, "r²SCAN-D4 against ωB97M-V": {"on_each_member's_sign": {"agree": 2, "disagree": 0}, "on_each_pair's_order": {"agree": 0, "disagree": 0, "too_close_to_tell": 1}, "mean_difference": -0.7, "mean_absolute_difference_as_percent_of_the_mean_size": 9.2, "mean_absolute_difference_in_changes_between_members_as_percent_of_their_mean_size": null}, "ωB97M(2) against ωB97M-V": {"on_each_member's_sign": {"agree": 2, "disagree": 0}, "on_each_pair's_order": {"agree": 0, "disagree": 0, "too_close_to_tell": 1}, "mean_difference": -5.15, "mean_absolute_difference_as_percent_of_the_mean_size": 67.8, "mean_absolute_difference_in_changes_between_members_as_percent_of_their_mean_size": null}, "CCSD(T) against ωB97M-V": {"on_each_member's_sign": {"agree": 2, "disagree": 0}, "on_each_pair's_order": {"agree": 0, "disagree": 0, "too_close_to_tell": 1}, "mean_difference": -3.15, "mean_absolute_difference_as_percent_of_the_mean_size": 41.4, "mean_absolute_difference_in_changes_between_members_as_percent_of_their_mean_size": null}}}]}